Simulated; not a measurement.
{"formula": "C8H24N4P4", "space_group": "I4_1/a", "property": "Bader charges", "method": {"name": "r²SCAN+rVV10, with Bader's analysis of the density", "program": "our DFT code", "known_error": "In our tests on over 100 crystals, our DFT code's and VASP's mean charges of an element differed by 0.01 e in the median, and by about 0.3 e at most, in perchlorates, where our DFT code's match a calculation with all the electrons."}, "notes": ["Sites are numbered by element in the order of the structure's list, and are given only where an element's atoms differ by 0.05 e or more.", "A Bader charge is not an oxidation state: in a salt it's usually smaller, and in an alloy it also counts how the atoms share the space.", "Our own script averages the atoms' charges, and gives any maximum of the density on a bond between two like atoms of a non-metal or metalloid to those atoms.", "The remaining notes are on the crystal's structure and ground state.", "In a crystal of molecules, the gap in r²SCAN+rVV10 was typically 35 to 45% narrower than by G₀W₀ in our tests."], "structure": {"origin_choice": 2, "cell": {"a": 15.345, "c": 6.392}, "sites": [["C", "16f", 0.0887, 0.0431, 0.2718], ["C", "16f", 0.1173, 0.1019, 0.8561], ["H", "16f", 0.0542, 0.0534, 0.4191], ["H", "16f", 0.0679, 0.4819, 0.7998], ["H", "16f", 0.0971, 0.3575, 0.5106], ["H", "16f", 0.0868, 0.0418, 0.8013], ["H", "16f", 0.1591, 0.437, 0.3725], ["H", "16f", 0.1585, 0.0404, 0.305], ["P", "16f", 0.0662, 0.1332, 0.0993], ["N", "16f", 0.0352, 0.3628, 0.0444]], "relaxed_in": "r²SCAN+rVV10", "starting_structure": "a measured one from the Crystallography Open Database"}, "values": {"mean_charges_e": {"C": -0.72, "H": 0.04, "P": 3.37, "N": -2.2}, "charges_of_unlike_sites_e": {"H1": 0.04, "H2": 0.08, "H3": 0.05, "H4": 0.04, "H5": 0.03, "H6": 0.03}, "mean_basin_volumes_Å3": {"C": 12.5, "H": 7.0, "P": 4.4, "N": 19.6}}, "ground_state": {"method": "r²SCAN+rVV10", "program": "our DFT code", "energy_above_hull_meV_per_atom": 15, "magnetic_order": "none"}, "notes_on_the_results": {"notes": ["The basins leave out 3% of the cell, where the density is under 0.001 electrons per bohr³."]}, "run_times": {"this_property": ["Our DFT code, r²SCAN+rVV10 single point with Bader charges (80 atoms, 48 k-points): 39 s on 16 vCPUs (Intel Xeon)."]}}